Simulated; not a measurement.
{"formula": "La4Cu5Sb8", "space_group": "P4mm", "property": "Mössbauer parameters", "of": {"nucleus": "121Sb"}, "method": {"name": "r²SCAN", "program": "dft", "known_error": "In our tests its isomer shifts missed 16 measured ones by 0.5 mm/s on average, and its quadrupole couplings missed 83 measured ones of various elements, three of them Sb's, by 10% in the median."}, "notes": ["The parameters are for atoms at rest. Velocities are for the γ ray of 37.13 keV. The coupling is eQVzz, for the ground level's tabulated quadrupole moment Q of −543 mb (Stone, IAEA, INDC(NDS)-0833, 2021). A site's number counts its element's sites in the structure's order.", "The isomer shift is against InSb, from the density at the nucleus by a straight line that is fitted to the measured shifts of 16 sites. In our tests that line put InSb itself at +0.47 mm/s, and not at zero. How well it ranks similar crystals hasn't been tested.", "Spin–orbit coupling is left out, which can move the gradients at and beside Sb. In our tests it moved some heavy elements' by next to nothing, and Bi's in Bi₂Se₃ by over half."], "caution": "Some of these results are doubtful; see the notes after them.", "structure": {"cell": {"a": 4.421, "c": 21.077}, "sites": [["La", "1a", 0, 0, 0], ["La", "1a", 0, 0, 0.4885], ["La", "1b", 0.5, 0.5, 0.2434], ["La", "1b", 0.5, 0.5, 0.7415], ["Cu", "1a", 0, 0, 0.8017], ["Cu", "2c", 0.5, 0, 0.1197], ["Cu", "2c", 0.5, 0, 0.615], ["Sb", "1a", 0, 0, 0.1906], ["Sb", "1a", 0, 0, 0.683], ["Sb", "1b", 0.5, 0.5, 0.0475], ["Sb", "1b", 0.5, 0.5, 0.5439], ["Sb", "2c", 0.5, 0, 0.3666], ["Sb", "2c", 0.5, 0, 0.8722]], "relaxed_in": "r²SCAN", "starting_structure": "a calculated one from the Materials Project"}, "values": {"sites": {"Sb1": {"isomer_shift_mm_per_s": 1.42, "quadrupole_coupling_mm_per_s": -0.72, "Vzz_1e21_V_per_m2": 1.64, "asymmetry": 0, "Vzz_axis": "along c"}, "Sb2": {"isomer_shift_mm_per_s": 2.19, "quadrupole_coupling_mm_per_s": -2.3, "Vzz_1e21_V_per_m2": 5.25, "asymmetry": 0, "Vzz_axis": "along c (towards a neighbouring Cu)"}, "Sb3": {"isomer_shift_mm_per_s": 1.4, "quadrupole_coupling_mm_per_s": -0.39, "Vzz_1e21_V_per_m2": 0.89, "asymmetry": 0, "Vzz_axis": "along c"}, "Sb4": {"isomer_shift_mm_per_s": 1.42, "quadrupole_coupling_mm_per_s": -0.92, "Vzz_1e21_V_per_m2": 2.11, "asymmetry": 0, "Vzz_axis": "along c"}, "Sb5": {"isomer_shift_mm_per_s": -1.13, "quadrupole_coupling_mm_per_s": 18.23, "Vzz_1e21_V_per_m2": -41.6, "asymmetry": 0.02, "Vzz_axis": "along c"}, "Sb6": {"isomer_shift_mm_per_s": -1.26, "quadrupole_coupling_mm_per_s": 12.79, "Vzz_1e21_V_per_m2": -29.2, "asymmetry": 0.04, "Vzz_axis": "along c"}}, "mean_isomer_shift_mm_per_s": 0.21}, "ground_state": {"method": "r²SCAN", "program": "dft", "energy_above_hull_meV_per_atom": 25, "magnetic_order": "none"}, "notes_on_the_results": {"notes": ["At Sb1, a coarser mesh of k-points changes the quadrupole coupling by 0.05 mm/s.", "At Sb4, a coarser mesh of k-points changes the quadrupole coupling by 0.06 mm/s.", "By Löwdin's projections, Sb2's valence shell holds 1.56 s and 4.02 p electrons, of which the p orbital along the axis of Vzz holds 1.32 electrons, and the two across it 1.35 each on average; Sb5's valence shell holds 1.67 s and 3.39 p electrons, of which the p orbital along the axis of Vzz holds 1.40 electrons, and the two across it 1.00 each on average; Sb6's valence shell holds 1.70 s and 3.51 p electrons, of which the p orbital along the axis of Vzz holds 1.38 electrons, and the two across it 1.06 each on average. These counts move charge from anions to cations, so they compare only between sites with like neighbours, and to about 0.03 electron. In our tests such counts followed large changes of a gradient, but not always those of about 10%. In a few test crystals an s electron was worth about −19 mm/s of shift, and a p electron +1."]}, "run_times": {"this_property": ["r²SCAN single point with electric field gradients, 2 runs (17 atoms): 20 s (256 k-points) and 67 s (484 k-points) on 16 vCPUs.", "r²SCAN single point (17 atoms, 256 k-points): 59 s on 16 vCPUs (Intel Xeon).", "Together these used 39 vCPU-minutes."]}}